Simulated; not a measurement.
{"what": "Modifying a surface, as before an etch: added Br, on bare Cu(100)", "coverage": "12 Br atoms in the cell, which is 11.8 per nm², or 3/4 for each (1×1) cell of the unreconstructed face", "series": "The coverage changes, through 1, 4, 8, 12 and 16 in the cell.", "method": "Plane-wave PAW DFT in our DFT code, with a smooth cutoff centred on 570 eV, a Γ-centred 3×3 mesh, a dipole correction, and Gaussian smearing of 0.2 eV, extrapolated to zero. Slabs and gases were relaxed in r²SCAN+rVV10. RPBE and rev-vdW-DF2 are single points on the r²SCAN+rVV10 structures and lattice, and of those only rev-vdW-DF2 has dispersion. The cell keeps the untreated lattice, so a modified layer can be strained. Energies have no zero-point, thermal or spin–orbit terms, and none is a barrier. Each slab's energy had a search for lower electronic states, spin-polarised ones included. Each gas is the lowest of a few shapes, in each functional's own lowest spin, which needn't be the measured ground state.", "starting_surface": "Cu₈₀, over 101.4 Å². The slab was cut from the bulk crystal, with 5 atomic layers. The lowest 2 are held at the bulk's places.", "search": "Basin hopping with short anneals, on the learned potentials PET-MAD-XS and PET-MAD-S (1.6), which have no spin, tried 19,582 structures, with the added atoms on the surface, in its bonds and beneath it. From the lowest, 400 more were tried on another learned potential. In at least one round the lowest there didn't count, as part of its layer had come off or stood too high. The lowest structures on like materials, at a lower coverage (repeated at other sites) and with other added elements were also tried here, first on a learned potential. The surface's own atoms could move, but none was added or lost. A structure didn't count if a molecule had come off, if two like added atoms had bonded, if one lay among the held atoms, or if it stood over 6 Å above the starting top. DFT calculated 21 of them and relaxed 13, with PET-MAD-S choosing the optimiser's steps. DFT ranked them without spin, apart from the few that had a search for lower states, and then tried 18 of the others again with spin. The lowest in this cell needn't be the real surface's form, nor one that it can reach.", "known_errors": "This kind's check against measurements passed for structures, and missed for energies and levels. In r²SCAN+rVV10, 25 bond lengths of adatoms on metals, Si and Ge were off by a mean 1.3% (0.03 Å), and the commonest site was right in all 30 layers, though for I on Ni(100) the lowest structure was a rebuilt one, and not the measured overlayer. It overbound H, O, Cl and I on metals by a mean 12% of the bond to the free atom (0.41 eV in 14 cases, against a mark of 8%), and by 28% in the four with a halogen. On those 14, rev-vdW-DF2 erred by 12% and RPBE by 5%. They take the lowest calculated coverage, which can be below the measured one. In r²SCAN+rVV10, eight changes of a work function, ionisation energy or electron affinity were off by a mean 38% (0.51 eV, against a mark of 25%), and 11 of 12 measured signs were right. The largest error was 87% (2.6 eV), for O on diamond, where the search found a rebuilt layer that the real surface needn't have. Against nine measured enthalpies of reactions among main-group gases, the bare electronic energies were off by a mean 2% (0.16 eV) in r²SCAN+rVV10, 8% in RPBE, 5% in rev-vdW-DF2 and 2% in HSE06. Against four of tungsten's fluorides, which also lack spin–orbit coupling, r²SCAN+rVV10 overbound by a mean 7% (0.9 eV). Removal energies haven't been checked against measurements, and aren't etch rates. They can jump by several eV between coverages, with how well the hole heals. Of about 1,600 whose remaining atoms another calculation also reached, a fifth were over 10% lower with the rest in its lowest known form. RPBE's removal energies can be far below the others'. In one test each on Si, TiN and HfO₂, relaxing the slabs in RPBE at its own volume raised them by 1, 5 and 19% (up to 0.65 eV), which closed under a fifth of that difference. A second search, twice as hard and from another seed, ended over 0.05 eV a cell above or below the first in 3 of 78 plain overlayers, and in 33 of 76 rebuilt layers. Those 33 differed by a median 3% of the mean reaction energy (0.04 eV), and four by over 10%. On the same structures and one k-point, VASP differed from our DFT code by a mean 0.7% in both 173 reaction energies (0.01 eV) and 100 removal energies (0.03 eV). Lower structures can still have been missed. A rebuilt layer's shift of levels depends on the structure that its search ended in, which all the methods share. In 76 such layers a second search moved it by a mean 22% (0.24 eV) in r²SCAN+rVV10, and by up to 2 eV, with a change of sign. It moved 78 plain overlayers' shifts by a mean 4%, and seven of those by 0.05 to 0.5 eV.", "lowest_structure_in_r²SCAN+rVV10": "Back bonds broken in the cell: 20. Added atoms that lie beneath a neighbour: 2. Atoms other than H, N, O, S and halogens that lie over 1.2 Å from the starting places that they best match: 3 Cu (up to 5.2 Å; 3 lifted by over 1.5 Å, and at most 4.9).", "reaction_energies_eV (negative is downhill)": [{"reaction": "1/2 Br₂(g) → Br(surface)", "mean_from_the_starting_surface": {"r²SCAN+rVV10": -1.61, "RPBE": -0.96, "rev-vdW-DF2": -1.36}, "methods_on_its_sign": "they agree", "mean_from_8_to_12_in_the_cell": {"r²SCAN+rVV10": -0.43, "RPBE": -0.34, "rev-vdW-DF2": -0.41}}, {"reaction": "Br(g) → Br(surface)", "mean_from_the_starting_surface": {"r²SCAN+rVV10": -2.78, "RPBE": -2.07, "rev-vdW-DF2": -2.6}, "methods_on_its_sign": "they agree"}, {"reaction": "HBr(g) → Br(surface) + 1/2 H₂(g)", "mean_from_the_starting_surface": {"r²SCAN+rVV10": -1.09, "RPBE": -0.48, "rev-vdW-DF2": -0.91}, "methods_on_its_sign": "they agree"}], "taking_off_an_atom": {"about": "The energy to take one atom of the surface into the gas, alone or with ligands from within 5 Å. PET-MAD-S ranked up to 12 unlike atoms that have enough within that reach, mostly with only their own and the nearest others, and DFT relaxed what the easiest of those left behind. That had no further search, so each value is an upper bound on its reaction's energy in this cell. A lone atom was taken from a modified site. Bonds and moves are net changes, since a like atom can drop into the hole. Only these products were tried.", "from_this_surface": [{"leaves_as": "CuBr(g)", "its_unpaired_electrons_in_r²SCAN+rVV10": 0, "energy_eV": {"r²SCAN+rVV10": 2.64, "RPBE": 1.57, "rev-vdW-DF2": 2.31}, "methods_on_the_sign": "they agree", "bonds_cut": {"Cu–Cu": 2, "Cu–Br": 3}, "net_bonds_gained_by_the_rest": {"Cu–Br": 1}, "its_ligands": "It had 1 of its 1 ligand, but by the net change it left 1 of those behind, and took 1 from other atoms.", "atoms_tried": 3, "largest_move_of_the_rest_Å": 1.49}, {"leaves_as": "CuBr₂(g)", "its_unpaired_electrons_in_r²SCAN+rVV10": 1, "energy_eV": {"r²SCAN+rVV10": 1.98, "RPBE": 0.81, "rev-vdW-DF2": 1.66}, "methods_on_the_sign": "they agree", "bonds_cut": {"Cu–Cu": 2, "Cu–Br": 3}, "net_bonds_gained_by_the_rest": {"Cu–Cu": 2, "Cu–Br": 2}, "its_ligands": "It had 2 of its 2 ligands, but by the net change it left 1 of those behind, and took 1 from other atoms.", "atoms_tried": 3, "largest_move_of_the_rest_Å": 1.8}], "from_the_starting_surface": [{"leaves_as": "Cu(g)", "its_unpaired_electrons_in_r²SCAN+rVV10": 1, "energy_eV": {"r²SCAN+rVV10": 4.73, "RPBE": 3.5, "rev-vdW-DF2": 4.13}, "methods_on_the_sign": "they agree", "bonds_cut": {"Cu–Cu": 8}, "atoms_tried": 1, "largest_move_of_the_rest_Å": 0.03}]}, "the_modified_layer": {"about": "All in r²SCAN+rVV10, as means over each group. For the surface's own atoms, two numbers are the values before and after the modification. Bonds are judged by distance. A back bond joins two of the starting surface's atoms, other than H and terminal groups, and counts as broken once it's 25% longer or another atom has gone into it. ICOHP (more negative for a stronger covalent bond, and not a bond energy) and the bond order ICOBI come from our DFT code's own, still provisional projection, and compare only between bonds of the same elements. Bader's charges are left out where their basins are in doubt. Löwdin's depend on the projection, and show only trends.", "added_atoms": [{"atoms": "4 Br, bonded to 3 Cu", "height_over_those_Å": 1.66, "Bader_charge_e": -0.43, "Löwdin_charge_e": -0.41, "Br–Cu": {"length_Å": 2.484, "range_Å": [2.37, 2.72], "ICOHP_eV": -1.25, "ICOBI": 0.18}}, {"atoms": "3 Br, bonded to 4 Cu", "height_over_those_Å": 1.79, "Bader_charge_e": -0.4, "Löwdin_charge_e": -0.36, "Br–Cu": {"length_Å": 2.544, "range_Å": [2.39, 2.72], "ICOHP_eV": -1.03, "ICOBI": 0.16}}, {"atoms": "2 Br, bonded to 2 Cu", "height_over_those_Å": 0.59, "Bader_charge_e": -0.41, "Löwdin_charge_e": -0.38, "Br–Cu": {"length_Å": 2.303, "range_Å": [2.23, 2.36], "ICOHP_eV": -2.16, "ICOBI": 0.37}}, {"atoms": "1 Br, bonded to 3 Cu, with at least one of those over 0.6 Å above it", "height_over_those_Å": 0.72, "Bader_charge_e": -0.47, "Löwdin_charge_e": -0.44, "Br–Cu": {"length_Å": 2.527, "range_Å": [2.38, 2.66], "ICOHP_eV": -1.14, "ICOBI": 0.16}}, {"atoms": "1 Br, bonded to 2 Cu, with at least one of those over 0.6 Å above it", "height_over_those_Å": -0.31, "Bader_charge_e": -0.43, "Löwdin_charge_e": -0.4, "Br–Cu": {"length_Å": 2.285, "range_Å": [2.25, 2.32], "ICOHP_eV": -2.23, "ICOBI": 0.38}}, {"atoms": "1 Br, bonded to 1 Cu", "height_over_those_Å": -0.29, "Bader_charge_e": -0.5, "Löwdin_charge_e": -0.52, "Br–Cu": {"length_Å": 2.304, "ICOHP_eV": -2.2, "ICOBI": 0.42}}], "lowest_and_highest_added_atom_over_the_starting_top_Å": [0.37, 5.2], "mean_distance_to_the_nearest_like_added_atom_Å": {"Br": 3.57}, "the_surface's_atoms": [{"atoms": "4 Cu, bonded to 1 Br of the added atoms", "rise_Å": -0.01, "Bader_charge_e": [0.0, 0.14], "change_of_Löwdin_charge_e": 0.13, "back_bonds_an_atom": {"before": 10.0, "kept": 8.8, "broken": 1.2}, "kept_back_bonds": {"to": "Cu", "length_Å": [2.508, 2.513], "ICOHP_eV": [-0.86, -0.84], "ICOBI": [0.115, 0.115]}}, {"atoms": "11 Cu, bonded to 2 Br of the added atoms", "rise_Å": 0.05, "Bader_charge_e": [-0.02, 0.24], "change_of_Löwdin_charge_e": 0.25, "back_bonds_an_atom": {"before": 8.0, "kept": 7.3, "broken": 0.7}, "kept_back_bonds": {"to": "Cu", "length_Å": [2.498, 2.525], "ICOHP_eV": [-0.89, -0.8], "ICOBI": [0.126, 0.118]}}, {"atoms": "1 lifted Cu, bonded to 2 Br of the added atoms", "rise_Å": 4.57, "Bader_charge_e": [-0.02, 0.46], "change_of_Löwdin_charge_e": 0.4, "size_of_the_Hirshfeld_moment_μB": [0, 0.06], "back_bonds_an_atom": {"before": 8.0, "kept": 2.0, "broken": 6.0}, "kept_back_bonds": {"to": "Cu", "length_Å": [2.517, 2.55], "ICOHP_eV": [-1.09, -0.65], "ICOBI": [0.152, 0.135]}}, {"atoms": "2 lifted Cu, bonded to 3 Br of the added atoms", "rise_Å": 4.41, "Bader_charge_e": [-0.02, 0.6], "change_of_Löwdin_charge_e": 0.55, "size_of_the_Hirshfeld_moment_μB": [0, 0.21], "back_bonds_an_atom": {"before": 8.0, "kept": 1.0, "broken": 7.0}, "kept_back_bonds": {"to": "Cu", "length_Å": [2.517, 2.55], "ICOHP_eV": [-1.09, -0.65], "ICOBI": [0.152, 0.135]}}], "broken_back_bonds_in_the_cell": 20, "the_cell's_net_and_summed_absolute_moments_μB": {"after": [0.81, 0.8]}}, "levels_eV": {"work_function_before_and_after": {"r²SCAN+rVV10": [4.59, 5.98], "RPBE": [4.34, 5.77], "rev-vdW-DF2": [4.76, 6.07]}, "its_change": {"r²SCAN+rVV10": 1.39, "RPBE": 1.42, "rev-vdW-DF2": 1.31}}, "other_structures": {"others_that_r²SCAN+rVV10_relaxed_to_within_0.01_to_0.2_eV_a_cell": 1, "some_with_other_sites_or_bonds (which needn't be the next lowest)": [{"r²SCAN+rVV10_energy_above_this_one_eV_a_cell": 0.11, "added_atoms": "4 Br bonded to 4 Cu; 3 Br bonded to 3 Cu; 2 Br bonded to 2 Cu; 1 Br bonded to 1 Cu; 1 Br bonded to 3 Cu, with at least one of those over 0.6 Å above it; 1 Br bonded to 4 Cu, with at least one of those over 0.6 Å above it. Broken bonds of the surface's own: 21. New ones: 1."}, {"r²SCAN+rVV10_energy_above_this_one_eV_a_cell": 0.39, "added_atoms": "5 Br bonded to 4 Cu; 3 Br bonded to 2 Cu; 2 Br bonded to 3 Cu; 2 Br bonded to 3 Cu, with at least one of those over 0.6 Å above it. Broken bonds of the surface's own: 20. New ones: 1."}]}, "structure": {"about": "Relaxed in r²SCAN+rVV10, in Cartesian Å, and without its 32 deepest atoms.", "cell": [[10.07, 0.0, 0.0], [0.0, 10.07, 0.0], [0.0, 0.0, 27.0]], "added": ["Br 1.55 6.21 14.28", "Br 3.47 2.13 14.19", "Br 5.14 5.31 13.65", "Br 9.29 2.59 13.04", "Br 2.06 0.57 11.14", "Br 4.69 7.67 10.95", "Br 0.14 7.59 10.91", "Br 7.47 5.26 10.91", "Br 5.11 2.51 10.90", "Br 7.59 10.02 10.86", "Br 2.23 4.70 10.71", "Br 9.33 2.79 9.46"], "others": ["Cu 3.03 4.41 13.94", "Cu 0.47 4.36 13.65", "Cu 1.49 2.14 13.05", "Cu 6.30 3.84 9.18", "Cu 3.74 1.22 9.18", "Cu 6.27 8.82 9.16", "Cu 6.32 1.24 9.15", "Cu 3.73 6.25 9.15", "Cu 8.78 6.30 9.15", "Cu 6.23 6.34 9.14", "Cu 1.27 8.84 9.12", "Cu 8.82 8.87 9.12", "Cu 1.23 6.25 9.10", "Cu 3.73 3.75 9.10", "Cu 3.75 8.81 9.07", "Cu 1.18 1.30 9.05", "Cu 5.07 2.52 7.40", "Cu 7.58 2.54 7.40", "Cu 10.04 7.54 7.38", "Cu 2.51 0.00 7.37", "Cu 7.52 5.07 7.36", "Cu 5.03 0.02 7.36", "Cu 7.54 7.57 7.35", "Cu 5.02 5.03 7.35", "Cu 5.03 7.54 7.35", "Cu 7.54 0.00 7.35", "Cu 2.50 5.02 7.34", "Cu 2.50 7.54 7.34", "Cu 10.04 5.04 7.33", "Cu 2.55 2.51 7.31", "Cu 10.06 10.05 7.30", "Cu 0.06 2.51 7.25", "Cu 6.31 1.27 5.59", "Cu 6.31 3.78 5.58", "Cu 3.77 8.81 5.57", "Cu 1.25 6.29 5.57", "Cu 3.79 3.77 5.57", "Cu 8.79 6.30 5.57", "Cu 8.80 3.78 5.57", "Cu 8.80 8.81 5.56", "Cu 3.78 6.30 5.56", "Cu 8.80 1.26 5.56", "Cu 6.28 8.81 5.56", "Cu 6.28 6.30 5.55", "Cu 3.79 1.25 5.55", "Cu 1.26 8.80 5.55", "Cu 1.27 3.79 5.55", "Cu 1.27 1.25 5.55"]}, "run_times": ["r²SCAN+rVV10 relaxation of the starting surface in our DFT code, with other functionals' single points (80 atoms): 1,246 s on 16 vCPUs (AMD EPYC).", "r²SCAN+rVV10 relaxations of a gas in our DFT code, with other functionals' single points, 7 runs (1 to 3 atoms): 29 to 1,428 s each on 8 vCPUs (AMD EPYC, Intel Xeon).", "relaxations with the treatment undone, on the learned potential PET-MAD-S (1.6): 137 s on 32 vCPUs (Intel Xeon).", "r²SCAN+rVV10 relaxations of the surfaces that products leave behind, in our DFT code, with other functionals' single points, 2 runs (79 to 90 atoms): 640 to 7,130 s each on 32 vCPUs (AMD EPYC, Intel Xeon).", "basin hopping on the learned potentials PET-MAD-XS and PET-MAD-S (1.6), 2 runs (92 atoms): 1,286 to 1,785 s each on 16 vCPUs (AMD EPYC, Intel Xeon).", "random changes to structures, with no calculation, 2 runs: 4 to 7 s each on 4 vCPUs (AMD EPYC).", "relaxations with a learned potential, and not DFT, 5 runs (92 atoms): 2 to 45 s each on one shared H100.", "r²SCAN+rVV10 relaxations of a coverage's candidates in our DFT code, with other functionals' single points, 3 runs (92 atoms): 1,066 to 5,682 s each on 32 vCPUs (AMD EPYC, Intel Xeon)."]}